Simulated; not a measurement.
{"formula": "K4SnS4", "space_group": "P4_2/nmc", "property": "electric field gradients and quadrupole couplings", "method": {"name": "r²SCAN+rVV10", "program": "dft", "known_error": "In our tests on 74 crystals, 83 quadrupole couplings of various elements lay typically 10% from the measured ones, and within 25% four times in five, though small ones can be far off."}, "notes": ["The gradients are for atoms at rest. Vzz is the tensor's principal value of largest size. A coupling is the size of eQVzz/h, for the isotope's tabulated quadrupole moment Q (Stone, IAEA, INDC(NDS)-0833, 2021).", "Spin–orbit coupling is left out, which can move the gradients at and beside Sn. In our tests it moved some heavy elements' by next to nothing, and Bi's in Bi₂Se₃ by over half.", "The remaining notes are on the crystal's structure and ground state.", "The gap in r²SCAN+rVV10 is typically 20 to 30% too narrow, by our tests."], "caution": "The crystal's structure or ground state is in some doubt; see the notes after the results.", "structure": {"origin_choice": 2, "cell": {"a": 8.814, "c": 7.036}, "sites": [["K", "8g", 0.25, 0.0234, 0.605], ["Sn", "2a", 0.75, 0.25, 0.75], ["S", "8g", 0.25, 0.5289, 0.0519]], "relaxed_in": "r²SCAN+rVV10", "starting_structure": "a calculated one from the Alexandria database"}, "values": {"sites": {"K": {"Vzz_1e21_V_per_m2": -1.43, "asymmetry": 0.78, "Vzz_axis": "at right angles to c", "isotope": "39K", "quadrupole_coupling_size_MHz": 2.09, "highest_NQR_line_MHz": 1.14}, "Sn": {"Vzz_1e21_V_per_m2": -0.46, "asymmetry": 0.0}, "S": {"Vzz_1e21_V_per_m2": 14.2, "asymmetry": 0.15, "isotope": "33S", "quadrupole_coupling_size_MHz": 23.9, "highest_NQR_line_MHz": 12.0}}}, "ground_state": {"method": "r²SCAN+rVV10", "program": "dft", "energy_above_hull_meV_per_atom": 11, "magnetic_order": "none"}, "notes_on_the_results": {"notes": ["The remaining notes are on the crystal's structure and ground state.", "The crystal lies 11 meV per atom above another structure of this formula, one built by analogy with a form of Rb₄SnS₄, in space group P-43n."]}, "run_times": {"this_property": ["r²SCAN+rVV10 single point with electric field gradients (18 atoms, 72 k-points): 34 s on 4 vCPUs (Intel Xeon)."]}}